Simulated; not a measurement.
{"formula": "TmZn", "space_group": "Pm-3m", "property": "the elastic constants, and the bulk, shear and Young's moduli", "method": {"name": "small strains, starting from the crystal as relaxed in MS2", "program": "VASP 6.6.1", "run_in": "MS2", "as_run": ["VASP strained the relaxed crystal, in MS2."], "in_general": "The cell is strained slightly along each independent direction, its atoms are relaxed, and the elastic constants are read from the stresses, in the ground state's own method and magnetic order. The moduli are Hill's means for a dense polycrystal at 0 K. They say how a perfect crystal gives at first, and nothing of when it yields or breaks. Our DFT code, VASP or ABINIT gives the forces and stresses, and our own scripts fit the constants to them. Outside our DFT code they also relax the atoms, and they correct VASP's stress for its cutoff.", "caveats": ["Our PAW files hold the 4f electrons of Tm in the core, as those of a trivalent ion, so its 4f moments and levels are left out unless a method treats that shell by name."]}, "notes": ["VASP strained the relaxed crystal, in MS2."], "structure": {"cell": {"a": 3.461}, "sites": [["Tm", "1a", 0, 0, 0], ["Zn", "1b", 0.5, 0.5, 0.5]], "relaxed_in": "MS2", "starting_structure": "a measured one from the Crystallography Open Database"}, "values": {"bulk_modulus_in_GPa": 72, "shear_modulus_in_GPa": 37, "Young's_modulus_in_GPa": 94}, "notes_on_the_results": {"notes": ["Elastic constants in GPa (atoms relaxed under strains of about 2%): C₁₁ = 101, C₁₂ = 57.1, C₄₄ = 51.5.", "A polycrystal, by Hill's mean: bulk modulus 71.9 GPa, shear modulus 36.7 GPa, Young's modulus 94.2 GPa, Poisson's ratio 0.28."]}, "run_times": {"this_calculation": ["The learned potential PET-OMat, finite-difference Hessian to precondition DFT's relaxation, 2 runs (2 atoms): 1 s each on 4 vCPUs (AMD EPYC).", "VASP, MS2 relaxation in a fixed cell for the elastic constants, 2 runs (2 atoms, 24×24×24 k-mesh, 1 step): 3.7 to 4.6 min each on 16 vCPUs.", "Together these used 2.2 vCPU-hours."]}}